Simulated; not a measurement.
{"formula": "Sr2Co(SeO3)2Cl2", "space_group": "P2_1/c", "property": "magnetic ground state among collinear orders", "method": {"name": "r²SCAN+U (U = 2.3 eV on Co)", "program": "dft", "known_error": "On oxides and halides with a U in our tests, it told rightly whether a magnet has a net moment or is an antiferromagnet in 158 of 184, missed measured ordered moments by 0.3 μB on average, and gave an order to 10 of 11 that really have none. Its competing phases and elements may have used one too. Put on one zero, their energies agreed within 0.13 meV per atom in nine of ten, but about one magnetic run in fifty ended in another state."}, "notes": ["The moments are spins alone, and a site's is that within a sphere whose radius is about 0.4 of its atom's shortest bond.", "In our tests on oxides, the gap in r²SCAN with a U missed measured ones by 0.5 eV on average, and was about as often too wide as too narrow."], "caution": "Some of these results are doubtful; see the notes after them.", "structure": {"cell": {"a": 5.371, "b": 6.45, "c": 13.211, "beta": 111.27}, "sites": [["Sr", "4e", 0.2817, 0.201, 0.7666], ["Co", "2a", 0, 0, 0], ["Se", "4e", 0.42, 0.7383, 0.9252], ["Cl", "4e", 0.064, 0.6709, 0.107], ["O", "4e", 0.1261, 0.6235, 0.3794], ["O", "4e", 0.3795, 0.573, 0.8227], ["O", "4e", 0.3838, 0.0785, 0.106]], "relaxed_in": "r²SCAN+U (U = 2.3 eV on Co)", "starting_structure": "a calculated one from the Materials Project"}, "values": {"magnetic_order": "antiferromagnetic", "kind_of_order_is_decided_in_this_method": true, "net_moment_μB_per_formula_unit": 0.0, "site_moments_μB": {"Co": [2.62, -2.62]}, "list_of_orders": [{"order": "the ground state's order (spins opposed in all of the Co–Co pairs at 5.37 Å, none at 6.45 Å and all at 7.35 Å)", "energy_meV_per_magnetic_atom": -2.4}, {"order": "spins opposed in all of the Co–Co pairs at 5.37 Å, none at 6.45 Å and half at 7.35 Å", "energy_meV_per_magnetic_atom": -2.4}, {"order": "spins opposed in all of the Co–Co pairs at 5.37 Å, none at 6.45 Å and none at 7.35 Å", "energy_meV_per_magnetic_atom": -2.4}, {"order": "spins opposed in all of the Co–Co pairs at 5.37 Å, all at 6.45 Å and half at 7.35 Å", "energy_meV_per_magnetic_atom": -2.4}, {"order": "parallel spins", "energy_meV_per_magnetic_atom": 0}]}, "ground_state": {"method": "r²SCAN+U", "program": "dft", "energy_above_hull_meV_per_atom": 0}, "notes_on_the_results": {"notes": ["By their coarse meshes of k-points, the list's energies can be several meV off.", "Spins are opposed in all of the Co–Co pairs at 5.37 Å and in none at 6.45 Å. The spins form alternating (1 0 −2) layers, 4.8 Å apart.", "This is the lowest state found from nine collinear starts. The list's distances and energies, per Co, are from rougher runs with fewer k-points, on the structure relaxed from parallel spins. With the full k-points, and relaxed only where that promised a gain, this state lies 2.4 meV per Co below parallel spins. Relaxing this order promised next to no gain, so its structure is the one to which the parallel start relaxed. The list leaves out further states, from −0.1 up.", "The electrons with a U may settle in several states, and this is the lowest that a search found in this cell."]}}